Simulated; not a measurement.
{"formula": "K2CdMnBr6", "space_group": "P2_1/c", "property": "orbital make-up of the electronic states", "method": {"name": "r²SCAN+U+rVV10 (U = 1.7 eV on Mn), with Löwdin's projections of the states", "program": "our DFT code", "known_error": "In our tests on eleven compounds of Cr to Ni, VASP's U, which acts on other orbitals than our DFT code's, gave the d states 1 to 9 points more of the valence edge, in one made the lowest empty state another band's, and moved the d states' centre up by up to 0.4 eV and the anion's p down by up to 0.6 in the five where those were compared, while another choice of orbitals often changes a share by 10 to 60% of itself."}, "notes": ["Our DFT code projects the states on free atoms' orbitals, made orthogonal by Löwdin's method, and our own script averages over energy, so counts and shares are approximate.", "A shell's centre is the mean energy of the middle 80% of its filled states, over all its element's atoms, and its marks are the means around their 10% and 90% points. Its count includes its share of the bonds, so a formally empty shell has one too.", "In our tests against measurement (in arXiv:1505.05245 and arXiv:2007.11150), r²SCAN put the d states of Zn and Cd 1.6 to 3.2 eV too high.", "Energies are from the valence-band top, and states are counted down to −12 eV, or −17 for K 3p, Cd 4d and Br 4p. A shell may have gaps between its marks, so its centre is a mean and needn't be a level. Weight in a distant band can pull a mark far out, and the centre too.", "The U lowers the filled states of the shell that it acts on and raises the empty ones, so these figures depend on its size.", "The shares of the highest filled and the lowest empty state are means over any states that are degenerate with them. Those within 0.3 eV can differ, since a flatter band nearby can outweigh that state.", "These states are calculated without spin–orbit coupling, which would split Br 4p.", "The remaining notes are on the crystal's structure and ground state.", "In our tests on five chlorides and bromides, the gap in r²SCAN with a U was up to 1.5 eV too narrow.", "r²SCAN+U+rVV10 can choose the wrong magnetic order, or give one to a crystal that really has none."], "caution": "Some of these results are doubtful; see the notes after them.", "values": {"filled_shells": {"K 3p": {"electrons_per_atom": 6.0, "centre_eV": -12.13, "lower_mark_eV": -12.2, "upper_mark_eV": -12.1}, "Cd 4d": {"electrons_per_atom": 10.0, "centre_eV": -7.58, "lower_mark_eV": -7.7, "upper_mark_eV": -7.5}, "Mn 3d": {"electrons_per_atom": 5.2, "centre_eV": -3.25, "lower_mark_eV": -4.0, "upper_mark_eV": -1.1}, "Br 4p": {"electrons_per_atom": 5.7, "centre_eV": -1.65, "lower_mark_eV": -3.5, "upper_mark_eV": -0.7}}, "shares_within_0.3_eV_of_the_valence_band_top_percent": {"Br 4p": 79, "Mn 3d": 18, "Cd 4d": 2, "the rest": 2}, "shares_within_0.3_eV_of_the_conduction_band_bottom_percent": {"Br 4p": 18, "Mn 3d": 1, "the rest": 81}, "shares_of_the_highest_filled_state_percent": {"Br 4p": 78, "Mn 3d": 19, "Cd 4d": 2, "the rest": 1}, "shares_of_the_lowest_empty_state_percent": {"Br 4p": 15, "the rest": 84}}, "structure": {"cell": {"a": 7.262, "b": 7.65, "c": 12.797, "beta": 124.61}, "sites": [["K", "4e", 0.2795, 0.0817, 0.7504], ["Cd", "2a", 0, 0, 0], ["Mn", "2d", 0.5, 0, 0.5], ["Br", "4e", 0.1604, 0.0111, 0.2539], ["Br", "4e", 0.2399, 0.6911, 0.0447], ["Br", "4e", 0.3577, 0.1991, 0.0449]], "relaxed_in": "r²SCAN+U+rVV10 (U = 1.7 eV on Mn)", "starting_structure": "a calculated one from the Alexandria database"}, "ground_state": {"method": "r²SCAN+U+rVV10", "program": "our DFT code", "energy_above_hull_meV_per_atom": 25, "magnetic_order": "antiferromagnetic"}, "notes_on_the_results": {"notes": ["The highest energy at which K 3p holds most of the states is −12.07 eV, and the next band begins 4.35 eV above that.", "The rest of the states lies in shells that aren't named, such as most elements' outer s, or in no orbital, as between the atoms. At the conduction-band bottom it is so large that the named shells are a poor description. Most metals' empty p shells aren't projected on, so their neighbours' counts and shares take in part of that weight."]}, "run_times": {"this_property": ["Our DFT code, r²SCAN+U+rVV10 single point with density of states (20 atoms, 48 k-points, 384-point k-mesh for the density of states, spin-polarised): 5.3 min on 16 vCPUs (Intel Xeon)."]}}